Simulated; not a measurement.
{"formula": "Tl4CeU3S12", "space_group": "Im-3m", "property": "magnetic ground state among collinear orders", "method": {"name": "r²SCAN+rVV10", "program": "dft", "known_error": "On compounds of Ce, Yb and the actinides in our tests, it told rightly whether a magnet has a net moment or is an antiferromagnet in 29 of 41, and gave moments to 30 of 43 that have no magnetic order. Its competing phases and elements may have used any of our builds. Put on one zero, their energies agreed within 0.13 meV per atom in nine of ten, but about one magnetic run in fifty ended in another state."}, "notes": ["The moments are spins alone, and a site's is that within a sphere whose radius is about 0.4 of its atom's shortest bond.", "A label such as S2 counts that element's sites, in the structure's order.", "The values with spin–orbit coupling rest on a further run, with no atom moved and the spins started along c. All the others leave it out. A small change in an actinide's spin doesn't show that the coupling matters little.", "r²SCAN leaves the 4f electron of trivalent Ce at the Fermi level, which can make an insulator a metal. A partly filled 4f shell has several states in r²SCAN, and a calculation can end in one that is up to 0.1 eV per atom above the lowest.", "A partly filled 5f shell has several states in r²SCAN, and a calculation can end in one that is up to 0.1 eV per atom above the lowest, with another gap and another ranking of the magnetic orders.", "The moments on uranium are the spins alone, without the orbital moment, which opposes the spin and is usually as large or larger. The real moments on uranium, and their order, may be quite different, or they may vanish.", "r²SCAN puts the filled 5f levels of uranium too high and the empty ones too low, so the real gap may be much wider than r²SCAN's.", "The ground state's band edges weren't searched for again with spin–orbit coupling, so its gap with that may be too wide. The ground state's two gaps alone don't show whether spin–orbit coupling has inverted the bands.", "With spin–orbit coupling a gap in r²SCAN+rVV10 is usually too narrow, unless the bands are inverted, so it needn't be nearer the real one than the gap without."], "caution": "Some of these results are doubtful; see the notes after them.", "structure": {"cell": {"a": 10.358}, "sites": [["Tl", "8c", 0.25, 0.25, 0.25], ["Ce", "2a", 0, 0, 0], ["U", "6b", 0, 0.5, 0.5], ["S", "12d", 0.25, 0, 0.5], ["S", "12e", 0.2568, 0, 0]], "relaxed_in": "r²SCAN+rVV10", "starting_structure": "a calculated one from the Alexandria database"}, "values": {"magnetic_order": "antiferromagnetic", "kind_of_order_is_decided_in_this_method": true, "net_moment_μB_per_formula_unit": 0.0, "site_moments_μB": {"Ce": [0.05, -0.05], "U": [1.15, -1.15, 0.03, -0.03], "S2": [0.04, -0.04, 0.0]}, "with_spin_orbit": {"sizes_of_spin_moments_μB": {"U": {"from": 0.03, "to": 1.04}}}, "without_it_on_the_same_k_points": {"sizes_of_spin_moments_μB": {"U": {"from": 0.03, "to": 1.15}}}}, "ground_state": {"method": "r²SCAN+rVV10", "program": "dft", "energy_above_hull_meV_per_atom": 106}, "notes_on_the_results": {"notes": ["By their coarse meshes of k-points, the list's energies can be several meV off.", "Spins are opposed in all of the U–U pairs at 5.18 Å and in none at 7.32 Å. The spins form alternating (100) layers, 5.2 Å apart. The pairs that S bridges at over 140° are U–S–U at 5.18 Å (180°), all opposed.", "This is the lowest state found from 15 collinear starts. The list's distances and energies, per magnetic atom, are from rougher runs with fewer k-points, on one structure close to the final one. With the two compared states relaxed and with the full k-points, this state lies 7.9 meV per magnetic atom below parallel spins. The atoms that count as magnetic here are 2/3 of the U.", "The starting structure's symmetry leaves electrons in a partly filled degenerate level, so strains that split it were tried too, and led to this state. Parallel spins weren't found with the same distortion, so the small difference between the two may hold more than a coupling of the spins.", "Spin–orbit coupling, which the search of orders leaves out, splits an f shell's levels by itself, so the real crystal may gain nothing by distorting.", "A distortion to a lower symmetry shifts atoms by up to 0.04 Å, which is averaged out in the structure that is given. Before that averaging, 1/3 of U has 6 S (2 at 2.49 and 4 at 2.55 Å) and 2/3 has 6 S (2 at 2.53, 2 at 2.59 and 2 at 2.63 Å).", "Its Ce comes out tetravalent, with no moment, which is doubtful in a compound without N, O, F or Cl: in our tests Ce was trivalent in all 30 such compounds that had a gap and a measured structure, though most of their formulas ask for that. So the real crystal, if it exists, may have moments on Ce, and then a narrower gap or none, whatever the method's usual error."]}}